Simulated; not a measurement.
{"formula": "Ca3SbTe", "space_group": "Cmce", "property": "band gap", "method": {"name": "HSE06, without phonons or spin–orbit coupling, but for the values that name the coupling", "program": "dft", "known_error": "In our tests on 27 semiconductors to which it gave under 1 eV, HSE06 missed the measured gap by 0.2 eV on average."}, "notes": ["The change that spin–orbit coupling makes to the gap is from HSE06 made self-consistent with it.", "Coordinates of k are in the reciprocal axes of the conventional cell."], "structure": {"cell": {"a": 13.09, "b": 11.334, "c": 8.534}, "sites": [["Ca", "8f", 0, 0.0774, 0.2184], ["Ca", "16g", 0.1533, 0.1491, 0.5855], ["Sb", "8e", 0.25, 0.1001, 0.25], ["Te", "8f", 0, 0.1813, 0.8831]], "relaxed_in": "r²SCAN+rVV10", "starting_structure": "a calculated one from the Alexandria database"}, "values": {"band_gap_eV": 0.55, "gap_type": "indirect", "valence_top_at": "Γ", "conduction_bottom_at": "zone-boundary point k = (1, 0, 0.5)", "least_direct_gap_eV": 0.72, "least_direct_gap_at": "Γ", "band_gap_with_spin_orbit_eV": 0.55, "least_direct_gap_with_spin_orbit_eV": 0.72}, "ground_state": {"method": "r²SCAN+rVV10", "program": "dft", "energy_above_hull_meV_per_atom": 89, "band_gap_eV": 0.32, "band_gap_with_spin_orbit_eV": 0.32, "magnetic_order": "none"}, "notes_on_the_results": {"notes": ["The coupling changes the ground state's gap by at most a third, and on average narrows its direct gaps by under a third of the least one, so the bands are taken not to be inverted by it."]}, "run_times": {"this_property": ["HSE06 single point with band energies, 2 runs (20 atoms): 37 s (3×3×3 k-mesh, bands at 6 k-points) and 38 s (32 k-points, bands at 1 k-point) on 32 vCPUs (AMD EPYC).", "HSE06 single point with band energies (20 atoms, 8 k-points, bands at 3 k-points): 25 s on 16 vCPUs (AMD EPYC).", "HSE06+SOC single point with band energies (20 atoms, 3×3×3 k-mesh, bands at 2 k-points): 3.3 min on 32 vCPUs (AMD EPYC).", "Together these used 2.5 vCPU-hours."]}}